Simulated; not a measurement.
{"formula": "LiCrP2O7", "space_group": "C2", "property": "effective masses", "method": {"name": "r²SCAN+U without spin–orbit coupling or phonons, as the bare bands' conductivity masses, averaged over each edge's carriers at 300 K", "program": "The DFT code and BoltzTraP2 26.3.1"}, "notes": ["A carrier's mass is the harmonic mean over directions.", "The distance to the next band is the least at one k-point, among the states within 0.1 eV of the edge.", "The moments are held in their order, which a real crystal may have lost at 300 K. Another order, even of nearly the same energy, can halve or double a heavy mass.", "Values are capped at 50 mₑ. A heavier mass is only rough, and the interpolation's noise can make it far too light.", "These masses can depend strongly on the U, and with the same U two codes differed by a quarter in one of our tests. Real carriers in such a crystal may hop as small polarons, which are left out.", "The remaining notes are on the crystal's structure and ground state.", "In our tests on oxides, the gap in r²SCAN with a U missed measured ones by 0.5 eV on average, and was about as often too wide as too narrow.", "r²SCAN+U can choose the wrong magnetic order, or give one to a crystal that really has none."], "caution": "Some of these results are doubtful; see the notes after them.", "values": {"electron_mass_mₑ": 2.5, "electron_masses_by_direction_mₑ": {"at 25° from [101]": 1.4, "along b": 2.1, "at 4° from [10−1]": "over 50"}, "electron_density_of_states_mass_mₑ": 6.6, "effective_density_of_conduction_states_at_300_K_per_cm3": 4.3e+20, "distance_to_the_next_conduction_band_of_its_spin_eV": 0.02, "hole_mass_mₑ": 11, "hole_masses_by_direction_mₑ": {"at 22° from [101]": 6.6, "along b": 9.7, "along [10−1]": "over 50"}, "hole_density_of_states_mass_mₑ": 19, "effective_density_of_valence_states_at_300_K_per_cm3": 2.1e+21, "distance_to_the_next_valence_band_of_its_spin_eV": 0.0}, "structure": {"cell": {"a": 6.48, "b": 8.047, "c": 4.469, "beta": 103.49}, "sites": [["Li", "2a", 0, 0, 0], ["Cr", "2a", 0, 0.3723, 0], ["P", "4c", 0.208, 0.7122, 0.4105], ["O", "2b", 0, 0.7835, 0.5], ["O", "4c", 0.1277, 0.1941, 0.2842], ["O", "4c", 0.1666, 0.5453, 0.2575], ["O", "4c", 0.2476, 0.3496, 0.8023]], "relaxed_in": "r²SCAN+U (U = 1 eV on Cr)", "starting_structure": "a calculated one from the Materials Project"}, "ground_state": {"method": "r²SCAN+U", "program": "dft", "energy_above_hull_meV_per_atom": 0, "magnetic_order": "antiferromagnetic"}, "notes_on_the_results": {"notes": ["Electrons: 1.39 mₑ at 25° from [101], 2.06 along b and 84 at 4° from [10−1], with a harmonic mean of 2.46. Their density-of-states mass, with all bands and valleys, is 6.64 mₑ. At the edge's own wavevector, the next band of its spin lies 0.10 eV higher. Among the states within 0.1 eV of the edge, that vertical distance falls to about 0.02 eV.", "Holes: 6.63 mₑ at 22° from [101], 9.67 along b and 100 along [10−1], with a harmonic mean of 11.4. Their density-of-states mass, with all bands and valleys, is 19.4 mₑ. At the edge's own wavevector, the next band of its spin lies 0.04 eV lower. Among the states within 0.1 eV of the edge, that vertical distance falls to zero.", "The magnetic cell is twice as large as the crystal's primitive cell. That folds the bands, so the next band can be the same one, brought from another wavevector."], "on_the_method": {"known_error": "We have no test on magnets or on bands as narrow as its holes', whose masses depend strongly on the functional and the U, and whose real carriers often hop as small polarons."}}, "run_times": {"this_property": ["r²SCAN+U single point with band energies, 7 runs (22 atoms, 192 k-points, spin-polarised): from 24 s (bands at 2 k-points) to 2.5 min (bands at 258 k-points) on 16 vCPUs, summing to 8.2 min.", "BoltzTraP2, band interpolation and Boltzmann transport (22 atoms, 10 bands, 631 irreducible k-points): 32 s on 4 vCPUs (AMD EPYC).", "Together these used 2.2 vCPU-hours."]}}